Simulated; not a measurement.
{"formula": "La3Au4Ge4", "space_group": "Immm", "property": "Mössbauer parameters", "of": {"nucleus": "197Au"}, "method": {"name": "r²SCAN", "program": "dft", "known_error": "Those of linear gold(I) were 11 to 38% too small, and those of square-planar gold(III) up to 1.9 mm/s off, most of all where the measured one is near zero."}, "notes": ["Spin–orbit coupling is left out, which can move the gradients at and beside Au. In our tests it moved some heavy elements' by next to nothing, and Bi's in Bi₂Se₃ by over half.", "The line was fitted to shifts from −1.47 to +2.45 mm/s, so one outside that range may be further off."], "structure": {"cell": {"a": 4.365, "b": 4.431, "c": 25.782}, "sites": [["La", "2a", 0, 0, 0], ["La", "4j", 0.5, 0, 0.35], ["Au", "4i", 0, 0, 0.2512], ["Au", "4j", 0.5, 0, 0.0947], ["Ge", "4i", 0, 0, 0.4515], ["Ge", "4j", 0.5, 0, 0.1924]], "relaxed_in": "r²SCAN", "starting_structure": "a calculated one, made by putting other elements into a structure from the Materials Project or the Crystallography Open Database and relaxing it with the learned potential PET-OMat"}, "values": {"sites": {"Au1": {"isomer_shift_mm_per_s": null, "quadrupole_splitting_mm_per_s": -1.21, "Vzz_1e21_V_per_m2": -11.4, "asymmetry": 0.09, "Vzz_axis": "along c"}, "Au2": {"isomer_shift_mm_per_s": null, "quadrupole_splitting_mm_per_s": 3.08, "Vzz_1e21_V_per_m2": 29.0, "asymmetry": 0.04, "Vzz_axis": "along a"}}}, "ground_state": {"method": "r²SCAN", "program": "dft", "energy_above_hull_meV_per_atom": 0, "magnetic_order": "none"}, "notes_on_the_results": {"notes": ["The parameters are for atoms at rest. Velocities are for the γ ray of 77.3 keV. The splitting has the sign of eQVzz, for the ground level's tabulated quadrupole moment Q of +547 mb (Stone, IAEA, INDC(NDS)-0833, 2021). A site's number counts its element's sites in the structure's order.", "At Au1 the isomer shift comes out as +1.97 mm/s.", "At Au2 the isomer shift comes out as +4.07 mm/s.", "By Löwdin's projections in the DFT code, Au1's d orbitals hold 9.60 electrons, and dxy + dx²−y² − (dxz + dyz)/2 − dz² is +0.05, with z along the axis of Vzz; Au2's d orbitals hold 9.54 electrons, and dxy + dx²−y² − (dxz + dyz)/2 − dz² is −0.07, with z along the axis of Vzz. These counts move charge from anions to cations, so they compare only between sites with like neighbours, and to about 0.03 electron. A positive imbalance makes Vzz more positive, but uneven p orbitals, which aren't counted, often outweigh it.", "The isomer shift is against a source in Pt, from the density at the nucleus by a straight line that is fitted to the measured shifts of 12 sites. It misses those by nearly a fifth of their range, so the shift isn't given as a value."]}, "run_times": {"this_property": ["r²SCAN single point with electric field gradients (11 atoms, 768 k-points): 1.8 min on 4 vCPUs (Intel Xeon).", "r²SCAN single point with electric field gradients on a coarser k-mesh as a check (11 atoms, 400 k-points): 68 s on 4 vCPUs (Intel Xeon).", "r²SCAN single point (11 atoms, 400 k-points): 22 s on 16 vCPUs (AMD EPYC).", "Together these used 17 vCPU-minutes."]}}